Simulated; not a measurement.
{"formula": "ZnSO4·4H2O", "space_group": "P2_1/c", "property": "band gap", "method": {"name": "HSE06, without phonons or spin–orbit coupling, but for the values that name the coupling", "program": "dft", "known_error": "In our tests on crystals of molecules or rare-gas atoms, HSE06's gap was 2 to 4.6 eV narrower than our G₀W₀'s and 3.8 narrower than one measured band gap, though 0.3 above one edge of absorption."}, "notes": ["HSE06's band edges were sought on its k-mesh, at points where the ground state's bands lie at or near their edges, and where its own levels pointed to a narrower gap. So a place that symmetry doesn't fix is usually taken from those bands, and is only rough.", "Coordinates of k are in the reciprocal axes of the conventional cell."], "values": {"band_gap_eV": 6.92, "gap_type": "indirect, but nearly direct", "valence_top_at": "near k = (0.2, 0, 0.05)", "conduction_bottom_at": "Γ", "least_direct_gap_eV": 6.94, "least_direct_gap_at": "Γ", "band_gap_with_spin_orbit_eV": 6.92}, "structure": {"cell": {"a": 5.807, "b": 13.381, "c": 9.78, "beta": 126.98}, "sites": [["Zn", "4e", 0.1508, 0.1032, 0.2215], ["H", "4e", 0.033, 0.7371, 0.7136], ["H", "4e", 0.1042, 0.087, 0.4757], ["H", "4e", 0.1328, 0.5176, 0.1742], ["H", "4e", 0.1391, 0.1928, 0.7222], ["H", "4e", 0.3382, 0.683, 0.0421], ["H", "4e", 0.359, 0.0838, 0.0448], ["H", "4e", 0.3622, 0.5957, 0.9427], ["H", "4e", 0.4869, 0.1804, 0.1589], ["S", "4e", 0.3718, 0.6094, 0.6759], ["O", "4e", 0.0191, 0.5783, 0.1484], ["O", "4e", 0.0285, 0.2493, 0.2149], ["O", "4e", 0.2369, 0.5519, 0.7413], ["O", "4e", 0.264, 0.5713, 0.5045], ["O", "4e", 0.3122, 0.1409, 0.0852], ["O", "4e", 0.3068, 0.716, 0.6712], ["O", "4e", 0.3095, 0.0942, 0.7066], ["O", "4e", 0.4323, 0.6196, 0.0565]], "relaxed_in": "r²SCAN+rVV10", "starting_structure": "a measured one from the Crystallography Open Database"}, "ground_state": {"method": "r²SCAN+rVV10", "program": "dft", "energy_above_hull_meV_per_atom": 0, "band_gap_eV": 5.48, "magnetic_order": "none"}, "notes_on_the_results": {"notes": ["At their nearest, the two edges' k-points lie 0.30 Å⁻¹ apart.", "Spin–orbit coupling doesn't change the gap in r²SCAN on this structure, and so is taken not to change HSE06's."]}, "run_times": {"this_property": ["HSE06 single point with band energies (72 atoms, 12 k-points, bands at 7 k-points): 37 s on 32 vCPUs (Intel Xeon).", "r²SCAN single point, 2 runs (72 atoms): 8 s (16 k-points) and 95 s (80 k-points) on 16 vCPUs (Intel Xeon).", "r²SCAN single point with band energies, 2 runs (72 atoms, 16 k-points): 21 s (bands at 21 k-points) and 61 s (bands at 93 k-points) on 16 vCPUs (Intel Xeon).", "r²SCAN+SOC single point with band energies (72 atoms, 16 k-points, with a search for the band edges over many further k-points): 39 s on 16 vCPUs (Intel Xeon).", "Together these used 79 vCPU-minutes.", "Of these, the runs added for a study of the band edges with spin–orbit coupling (methods run: r²SCAN, r²SCAN+SOC) used 60 vCPU-minutes.", "A calculation may also rest on runs that weren't added for it."]}}